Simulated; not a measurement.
{"series": "Ions by the loss of SH from As(SH)ₙ, in the gas", "what_changes": "the number of SH ligands, n", "about": "These values are gathered from the members' own records, and the series may have further members that aren't given here. A pair of members is compared in the methods that have both. The methods disagree on it if two put it in opposite orders, each by more than any stated margin, and it's otherwise too close to tell if one is within that margin. Signs are counted likewise. A percentage is null where the mean size is within the margin. Agreement between methods doesn't show that they're right.", "quantities": [{"quantity": "the threshold at 0 K of dissociative attachment, with the electron on what is lost, in eV", "methods_and_checks": ["A threshold is the least energy that an electron has to bring for the parts at rest, with no barrier or resonance calculated, and a negative one means that the step gives out energy. Single points in PySCF, in a triple-zeta basis with diffuse functions (quadruple zeta for CCSD(T)), on ωB97X-D3(BJ) structures, with a shared spin–orbit shift and, unless the value is vertical, zero-point energy. A member may never have been made. Each ion has the lowest form that any start reached. Other isomers weren't searched for, and may lie lower. Thresholds of attachment aren't checked against measurements."], "members": [{"member": "e⁻ + As(SH) → As + SH⁻", "ωB97M-V": 0.24, "PBE0-D3(BJ)": 0.4, "r²SCAN-D4": 0.41, "B2GP-PLYP-D3(BJ)": 0.26, "CCSD(T)": 0.09}, {"member": "e⁻ + As(SH)2 → As(SH) + SH⁻", "ωB97M-V": 0.27, "PBE0-D3(BJ)": 0.4, "r²SCAN-D4": 0.35, "B2GP-PLYP-D3(BJ)": 0.33, "CCSD(T)": 0.22}, {"member": "e⁻ + As(SH)3 → As(SH)2 + SH⁻", "ωB97M-V": 0.17, "PBE0-D3(BJ)": 0.26, "r²SCAN-D4": 0.16, "B2GP-PLYP-D3(BJ)": 0.24, "CCSD(T)": 0.18}], "agreement": {"margin": 0.05, "all methods": {"on_each_member's_sign": {"agree": 3, "disagree": 0}, "on_each_pair's_order": {"agree": 0, "disagree": 2, "too_close_to_tell": 1}}, "PBE0-D3(BJ) against ωB97M-V": {"on_each_member's_sign": {"agree": 3, "disagree": 0}, "on_each_pair's_order": {"agree": 2, "disagree": 0, "too_close_to_tell": 1}, "mean_difference": 0.127, "mean_absolute_difference_as_percent_of_the_mean_size": 55.9, "mean_absolute_difference_in_changes_between_members_as_percent_of_their_mean_size": 70.0}, "r²SCAN-D4 against ωB97M-V": {"on_each_member's_sign": {"agree": 3, "disagree": 0}, "on_each_pair's_order": {"agree": 2, "disagree": 0, "too_close_to_tell": 1}, "mean_difference": 0.08, "mean_absolute_difference_as_percent_of_the_mean_size": 38.2, "mean_absolute_difference_in_changes_between_members_as_percent_of_their_mean_size": 180.0}, "B2GP-PLYP-D3(BJ) against ωB97M-V": {"on_each_member's_sign": {"agree": 3, "disagree": 0}, "on_each_pair's_order": {"agree": 1, "disagree": 0, "too_close_to_tell": 2}, "mean_difference": 0.05, "mean_absolute_difference_as_percent_of_the_mean_size": 22.1, "mean_absolute_difference_in_changes_between_members_as_percent_of_their_mean_size": 50.0}, "CCSD(T) against ωB97M-V": {"on_each_member's_sign": {"agree": 3, "disagree": 0}, "on_each_pair's_order": {"agree": 0, "disagree": 1, "too_close_to_tell": 2}, "mean_difference": -0.0633, "mean_absolute_difference_as_percent_of_the_mean_size": 30.9, "mean_absolute_difference_in_changes_between_members_as_percent_of_their_mean_size": 160.0}}}, {"quantity": "the threshold at 0 K of dissociative ionisation, in eV", "methods_and_checks": ["A threshold is the least energy that an electron has to bring for the parts at rest, with no barrier or resonance calculated, and a negative one means that the step gives out energy. Single points in PySCF, in a triple-zeta basis with diffuse functions (quadruple zeta for CCSD(T)), on ωB97X-D3(BJ) structures, with a shared spin–orbit shift and, unless the value is vertical, zero-point energy. A member may never have been made. Each ion has the lowest form that any start reached. Other isomers weren't searched for, and may lie lower. The check that follows covers only the members that are marked as within it. On 16 measured thresholds of dissociative ionisation (of halomethanes, three hydrides and three carbonyls), ωB97M-V is off by a mean of 0.25 eV (2.1%), which passes the limit of 3% that was set beforehand, as do its trends."], "members": [{"member": "e⁻ + As(SH) → As⁺ + SH + 2 e⁻", "note": "One determinant may give only part of the spin–orbit lowering of the free As⁺, so thresholds that produce it may be too high.", "ωB97M-V": 12.11, "PBE0-D3(BJ)": 12.41, "r²SCAN-D4": 12.58, "B2GP-PLYP-D3(BJ)": 12.12, "CCSD(T)": 12.14}, {"member": "e⁻ + As(SH)2 → As(SH)⁺ + SH + 2 e⁻", "ωB97M-V": 10.66, "PBE0-D3(BJ)": 10.81, "r²SCAN-D4": 10.8, "B2GP-PLYP-D3(BJ)": 10.64, "CCSD(T)": 10.64}, {"member": "e⁻ + As(SH)3 → As(SH)2⁺ + SH + 2 e⁻", "ωB97M-V": 9.85, "PBE0-D3(BJ)": 9.88, "r²SCAN-D4": 9.77, "B2GP-PLYP-D3(BJ)": 9.79, "CCSD(T)": 9.85}], "agreement": {"margin": 0.05, "all methods": {"on_each_member's_sign": {"agree": 3, "disagree": 0}, "on_each_pair's_order": {"agree": 3, "disagree": 0}}, "PBE0-D3(BJ) against ωB97M-V": {"on_each_member's_sign": {"agree": 3, "disagree": 0}, "on_each_pair's_order": {"agree": 3, "disagree": 0}, "mean_difference": 0.16, "mean_absolute_difference_as_percent_of_the_mean_size": 1.5, "mean_absolute_difference_in_changes_between_members_as_percent_of_their_mean_size": 11.9}, "r²SCAN-D4 against ωB97M-V": {"on_each_member's_sign": {"agree": 3, "disagree": 0}, "on_each_pair's_order": {"agree": 3, "disagree": 0}, "mean_difference": 0.177, "mean_absolute_difference_as_percent_of_the_mean_size": 2.1, "mean_absolute_difference_in_changes_between_members_as_percent_of_their_mean_size": 24.3}, "B2GP-PLYP-D3(BJ) against ωB97M-V": {"on_each_member's_sign": {"agree": 3, "disagree": 0}, "on_each_pair's_order": {"agree": 3, "disagree": 0}, "mean_difference": -0.0233, "mean_absolute_difference_as_percent_of_the_mean_size": 0.3, "mean_absolute_difference_in_changes_between_members_as_percent_of_their_mean_size": 3.1}, "CCSD(T) against ωB97M-V": {"on_each_member's_sign": {"agree": 3, "disagree": 0}, "on_each_pair's_order": {"agree": 3, "disagree": 0}, "mean_difference": 0.00333, "mean_absolute_difference_as_percent_of_the_mean_size": 0.2, "mean_absolute_difference_in_changes_between_members_as_percent_of_their_mean_size": 2.2}}}, {"quantity": "the threshold at 0 K of dissociative attachment, with the electron on what remains, in eV", "methods_and_checks": ["A threshold is the least energy that an electron has to bring for the parts at rest, with no barrier or resonance calculated, and a negative one means that the step gives out energy. Single points in PySCF, in a triple-zeta basis with diffuse functions (quadruple zeta for CCSD(T)), on ωB97X-D3(BJ) structures, with a shared spin–orbit shift and, unless the value is vertical, zero-point energy. A member may never have been made. Each ion has the lowest form that any start reached. Other isomers weren't searched for, and may lie lower. Thresholds of attachment aren't checked against measurements."], "members": [{"member": "e⁻ + As(SH) → As⁻ + SH", "ωB97M-V": 1.71, "PBE0-D3(BJ)": 1.8, "r²SCAN-D4": 1.76, "B2GP-PLYP-D3(BJ)": 1.73, "CCSD(T)": 1.63}, {"member": "e⁻ + As(SH)2 → As(SH)⁻ + SH", "ωB97M-V": 1.22, "PBE0-D3(BJ)": 1.31, "r²SCAN-D4": 1.27, "B2GP-PLYP-D3(BJ)": 1.25, "CCSD(T)": 1.16}, {"member": "e⁻ + As(SH)3 → As(SH)2⁻ + SH", "ωB97M-V": 0.68, "PBE0-D3(BJ)": 0.77, "r²SCAN-D4": 0.71, "B2GP-PLYP-D3(BJ)": 0.73, "CCSD(T)": 0.65}], "agreement": {"margin": 0.05, "all methods": {"on_each_member's_sign": {"agree": 3, "disagree": 0}, "on_each_pair's_order": {"agree": 3, "disagree": 0}}, "PBE0-D3(BJ) against ωB97M-V": {"on_each_member's_sign": {"agree": 3, "disagree": 0}, "on_each_pair's_order": {"agree": 3, "disagree": 0}, "mean_difference": 0.09, "mean_absolute_difference_as_percent_of_the_mean_size": 7.5, "mean_absolute_difference_in_changes_between_members_as_percent_of_their_mean_size": 0.0}, "r²SCAN-D4 against ωB97M-V": {"on_each_member's_sign": {"agree": 3, "disagree": 0}, "on_each_pair's_order": {"agree": 3, "disagree": 0}, "mean_difference": 0.0433, "mean_absolute_difference_as_percent_of_the_mean_size": 3.6, "mean_absolute_difference_in_changes_between_members_as_percent_of_their_mean_size": 1.9}, "B2GP-PLYP-D3(BJ) against ωB97M-V": {"on_each_member's_sign": {"agree": 3, "disagree": 0}, "on_each_pair's_order": {"agree": 3, "disagree": 0}, "mean_difference": 0.0333, "mean_absolute_difference_as_percent_of_the_mean_size": 2.8, "mean_absolute_difference_in_changes_between_members_as_percent_of_their_mean_size": 2.9}, "CCSD(T) against ωB97M-V": {"on_each_member's_sign": {"agree": 3, "disagree": 0}, "on_each_pair's_order": {"agree": 3, "disagree": 0}, "mean_difference": -0.0567, "mean_absolute_difference_as_percent_of_the_mean_size": 4.7, "mean_absolute_difference_in_changes_between_members_as_percent_of_their_mean_size": 4.9}}}]}